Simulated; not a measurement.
{"formula": "TiNbCuAu", "space_group": "P4mm", "property": "Bader charges", "method": {"name": "r²SCAN, with Bader's analysis of the density", "program": "our DFT code", "known_error": "In our tests on over 100 crystals, our DFT code's and VASP's mean charges of an element differed by 0.01 e in the median, and by about 0.3 e at most, in perchlorates, where our DFT code's match a calculation with all the electrons."}, "notes": ["A Bader charge is not an oxidation state: in a salt it's usually smaller, and in an alloy it also counts how the atoms share the space.", "Our own script averages the atoms' charges, and gives any maximum of the density on a bond between two like atoms of a non-metal or metalloid to those atoms.", "Electrons between the atoms, as in an electride, count as an atom's unless the density has a maximum there.", "The values leave out spin–orbit coupling."], "structure": {"cell": {"a": 3.245, "c": 6.036}, "sites": [["Ti", "1a", 0, 0, 0], ["Nb", "1b", 0.5, 0.5, 0.2839], ["Cu", "1a", 0, 0, 0.5161], ["Au", "1b", 0.5, 0.5, 0.755]], "relaxed_in": "r²SCAN", "starting_structure": "a calculated one from the Alexandria database"}, "values": {"mean_charges_e": {"Ti": 1.26, "Nb": 0.28, "Cu": -0.38, "Au": -1.17}, "mean_basin_volumes_Å3": {"Ti": 10.7, "Nb": 18.1, "Cu": 13.6, "Au": 21.1}}, "ground_state": {"method": "r²SCAN", "program": "our DFT code", "energy_above_hull_meV_per_atom": 71, "magnetic_order": "none"}, "run_times": {"this_property": ["Our DFT code, r²SCAN single point with Bader charges (4 atoms, 3,200 k-points): 26 s on 4 vCPUs (AMD EPYC)."]}}